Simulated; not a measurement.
{"formula": "Tb3CrSe6", "space_group": "Pnnm", "property": "relaxed structure and formation energy", "method": {"name": "r²SCAN", "program": "our DFT code", "known_error": "On compounds of trivalent lanthanides with 4f in the core in our tests, it missed measured volumes by 1.5% and five formation enthalpies by 0.1 eV per atom on average. Its competing phases and elements may have used any of our builds. Put on one zero, their energies agreed within 0.13 meV per atom in nine of ten, but about one magnetic run in fifty ended in another state."}, "notes": ["A learned potential took the relaxation's first steps, and DFT finished it. No distortion of lower symmetry was looked for, except any that an order of spins or orbitals brings, so the crystal may be unstable against one.", "The hull is built from a list of measured and predicted phases of these elements, in the same method. Most of those were relaxed by a learned potential and then loosely by DFT, which in a few left the potential's cell as it was.", "A label such as Tb1 counts that element's sites, in the structure's order.", "Our list of phases has no other structure of this formula, so none was compared.", "Tb is calculated as trivalent, with its 4f electrons held in the core, so their moment and levels are left out. Its PAW file is pslibrary's, regenerated with an added f projector that was set by agreement with VASP.", "Holding 4f in the core leaves false steps in formation energy from one lanthanide to the next. The energy above the hull mostly cancels these steps. A frozen 4f shell overstates the lanthanides' contraction. In our r²SCAN tests against measured cells, insulators' volumes were typically 2% too large with Pr or Nd and 1 to 2% too small with Dy to Tm, against 0.5% too large with Y, La or Lu.", "r²SCAN can choose the wrong magnetic order, or give one to a crystal that really has none."], "caution": "Some of these results are doubtful; see the notes after them.", "structure": {"cell": {"a": 13.946, "b": 16.793, "c": 3.937}, "sites": [["Tb", "4g", 0.2435, 0.0974, 0], ["Tb", "4g", 0.3185, 0.8521, 0], ["Tb", "4g", 0.4501, 0.2778, 0], ["Cr", "2a", 0, 0, 0], ["Cr", "2c", 0, 0.5, 0], ["Se", "4g", 0.1043, 0.2459, 0], ["Se", "4g", 0.1199, 0.8908, 0], ["Se", "4g", 0.181, 0.4797, 0], ["Se", "4g", 0.1889, 0.7101, 0], ["Se", "4g", 0.4177, 0.5765, 0], ["Se", "4g", 0.478, 0.098, 0]], "relaxed_in": "r²SCAN", "before_relaxation": {"source": "a measured one from the Crystallography Open Database", "space_group": "Pnnm", "cell": {"a": 13.885, "b": 16.672, "c": 3.921}, "sites": [["Tb", "4g", 0.2422, 0.0967, 0], ["Tb", "4g", 0.3198, 0.8516, 0], ["Tb", "4g", 0.4485, 0.2783, 0], ["Cr", "2a", 0, 0, 0], ["Cr", "2c", 0, 0.5, 0], ["Se", "4g", 0.103, 0.2447, 0], ["Se", "4g", 0.1219, 0.8923, 0], ["Se", "4g", 0.1811, 0.4794, 0], ["Se", "4g", 0.1895, 0.7098, 0], ["Se", "4g", 0.4186, 0.5769, 0], ["Se", "4g", 0.4769, 0.0983, 0]]}}, "values": {"formation_energy_eV_per_atom": -1.853, "energy_above_hull_meV_per_atom": 6, "band_gap_eV": 0.49, "gap_is_direct": false, "least_direct_gap_eV": 0.53, "density_g_per_cm3": 7.22, "volume_Å3_per_atom": 23.05, "magnetic_order_without_4f_moments": "ferromagnetic", "kind_of_order_is_decided_in_this_method": false, "net_moment_without_4f_moments_μB_per_formula_unit": 3.0, "dimensions_of_bonding": 3, "is_polar": false, "nearest_neighbours_Å": {"Cr–Se": 2.48, "Tb–Se": 2.85}, "neighbours": {"Tb1": "8 Se at 2.89 to 3.27 Å [1 more Se at 3.87 Å]", "Tb2": "7 Se at 2.85 to 2.99 Å", "Tb3": "8 Se at 2.90 to 3.06 Å", "Cr1 and Cr2": "6 Se at 2.48 to 2.62 Å [CrSe₆ octahedron, angles 81 to 99°]", "Se1 and Se4": "5 Tb at 2.87 to 3.16 Å", "Se2": "1 Cr at 2.48 Å and 3 Tb (1 at 2.85 and 2 at 2.90 Å)", "Se3": "1 Cr at 2.55 Å and 4 Tb (2 at 2.91 and 2 at 2.98 Å)", "Se5 and Se6": "2 Cr at 2.58 to 2.62 Å (98 to 99° apart) and 3 Tb at 2.96 to 3.27 Å"}, "shortest_distances_of_other_pairs_Å": {"Tb–Cr": 3.77, "Tb–Tb": 3.9, "Cr–Cr": 3.94}, "lowest_mixture_of_other_formulas": [{"formula": "Tb2Se3", "space_group": "Fddd", "share_of_atoms": 0.75, "formation_energy_eV_per_atom": -2.201, "structure_is_by_analogy": true}, {"formula": "Cr2Se3", "space_group": "R-3", "share_of_atoms": 0.25, "formation_energy_eV_per_atom": -0.834, "structure_is_from": "the Materials Project"}], "energy_above_that_mixture_meV_per_atom": 6}, "measured": ["Measured at 153 K: a = 13.885 Å, b = 16.672 Å and c = 3.921 Å (Tougait and Ibers, Inorganic Chemistry, 2000; COD 4320891). The relaxed volume is 1.6% larger. In the measured cell, the relaxed fractional coordinates put every atom within 0.04 Å of its measured place.", "Measured: volume 22.69 Å³/atom (153 K, diffraction)."], "notes_on_the_results": {"notes": ["Through its 8 Se, Tb1 shares faces with 3 Tb, edges with 5 Tb and 3 Cr, and corners with 5 Tb and 2 Cr. Through its 7 Se, Tb2 shares a face with 1 Tb, edges with 7 Tb and 2 Cr, and corners with 5 Tb and 1 Cr. Through its 8 Se, Tb3 shares faces with 4 Tb, edges with 4 Tb and 2 Cr, and corners with 4 Tb and 2 Cr. Through its 6 Se, Cr1 shares edges with 6 Tb and 2 Cr, and corners with 6 Tb. Through its 6 Se, Cr2 shares edges with 8 Tb and 2 Cr, and corners with 4 Tb.", "The formation energy is relative to hcp Tb (taken without spin, though weak 5d moments would lower that metal by about 20 meV per atom in r²SCAN with 4f frozen), antiferromagnetic bcc Cr and trigonal Se.", "The relaxed crystal is itself among the listed phases, one from the Materials Project, and the Materials Project or the COD lists a sample in its space group.", "The magnetic order is undecided, since the lowest states are too close to rank with confidence.", "The gap depends on the order: in r²SCAN and on the same k-points, another state, with opposed spins and no net moment, has a gap that is 0.09 eV wider.", "The band gap runs from the top of the valence bands at Γ in the majority spin to the bottom of the conduction bands at Γ in the other. The least direct gap within one spin lies at Γ.", "Without a U, the gap in r²SCAN of a compound with moments on an open d shell can be several times too narrow."]}, "run_times": {"relaxation_and_ground_state": ["The learned potential PET-OMat, first guess at the structure, which DFT may not use (40 atoms): 13 s on 4 vCPUs (AMD EPYC).", "Our DFT code, r²SCAN single point, 20 runs: from 10 s (40 atoms, 24 k-points, light settings) to 4.5 min (80 atoms, 16 k-points, spin-polarised, light settings) on 16 vCPUs, summing to 28 min.", "Our DFT code, r²SCAN relaxation (40 atoms, 24 k-points, spin-polarised, 6 steps): 52 s on 16 vCPUs (AMD EPYC).", "Our DFT code, r²SCAN single point with band energies, 2 runs (40 atoms, 60 k-points, spin-polarised): 46 s (bands at 4 k-points) and 88 s (bands at 57 k-points) on 16 vCPUs (AMD EPYC).", "Together these used 8.3 vCPU-hours."]}}